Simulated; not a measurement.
{"formula": "Y6C2Te3S", "space_group": "C2/m", "property": "orbital make-up of the electronic states", "method": {"name": "r²SCAN, with Löwdin's projections of the states", "program": "our DFT code", "known_error": "In our tests on 61 crystals, our DFT code and VASP agreed within 0.05 eV on a centre and 1 point on a share nine times in ten, but another choice of orbitals often changes a share by 10 to 60% of itself, and typically moves a centre by 0.1 eV, or by 0.3 for an early metal's d and 0.7 for a metal's p."}, "notes": ["Our DFT code projects the states on free atoms' orbitals, made orthogonal by Löwdin's method, and our own script averages over energy, so counts and shares are approximate.", "A shell's centre is the mean energy of the middle 80% of its filled states, over all its element's atoms, and its marks are the means around their 10% and 90% points. Its count includes its share of the bonds, so a formally empty shell has one too.", "Energies are from the Fermi level, and states are counted down to −17 eV. A shell may have gaps between its marks, so its centre is a mean and needn't be a level. Weight in a distant band can pull a mark far out, and the centre too.", "Densities of states are of both spins, and are converged to about 5%, except beside narrow peaks and in dips. Those at the Fermi level are averaged over about 0.1 eV, so beside a steep edge they take in its tail.", "The rest of the states lies in shells that aren't named, such as most elements' outer s, or in no orbital, as between the atoms. Most metals' empty p shells aren't projected on, so their neighbours' counts and shares take in part of that weight.", "The d shell of Y is wide enough to take in part of the neighbours' states, so its weight in the filled states and at the Fermi level can be too high.", "These states are calculated without spin–orbit coupling, which would split Te 5p."], "values": {"filled_shells": {"Y 4d": {"electrons_per_atom": 2.0, "centre_eV": null, "lower_mark_eV": null, "upper_mark_eV": -0.7}, "C 2p": {"electrons_per_atom": 3.4, "centre_eV": -2.27, "lower_mark_eV": -3.0, "upper_mark_eV": -1.8}, "Te 5s": {"electrons_per_atom": 1.6, "centre_eV": -12.16, "lower_mark_eV": -12.7, "upper_mark_eV": -11.2}, "Te 5p": {"electrons_per_atom": 4.6, "centre_eV": -3.73, "lower_mark_eV": -5.2, "upper_mark_eV": -2.0}, "S 3p": {"electrons_per_atom": 4.7, "centre_eV": -5.28, "lower_mark_eV": -5.8, "upper_mark_eV": -3.9}}, "states_at_the_fermi_level_per_eV_per_atom": 0.34, "mean_states_per_eV_per_atom_in_ranges_from_the_fermi_level": {"−1.5 to 0 eV": 0.13, "−0.3 to 0 eV": 0.29, "0 to 0.3 eV": 0.41, "0 to 1.5 eV": 0.42}, "shares_at_the_fermi_level_percent": {"Y 4d": 84, "Te 5p": 6, "C 2p": 4, "S 3p": 1, "the rest": 5}, "states_at_the_fermi_level_per_eV_per_atom_of_its_element": {"Y 4d": 0.57, "C 2p": 0.083, "Te 5s": 0.005, "Te 5p": 0.079, "S 3p": 0.033}}, "structure": {"cell": {"a": 6.808, "b": 11.785, "c": 7.323, "beta": 108.07}, "sites": [["Y", "4i", 0.2063, 0, 0.1925], ["Y", "8j", 0.2446, 0.3208, 0.1962], ["C", "4g", 0, 0.1675, 0], ["Te", "2c", 0, 0, 0.5], ["Te", "4h", 0, 0.3399, 0.5], ["S", "2b", 0, 0.5, 0]], "relaxed_in": "r²SCAN", "starting_structure": "a calculated one from the Alexandria database"}, "ground_state": {"method": "r²SCAN", "program": "our DFT code", "energy_above_hull_meV_per_atom": 2, "magnetic_order": "none"}, "notes_on_the_results": {"notes": ["Part of Y 4d lies far down, among the s bands, which pull its lower mark down to −9.5 eV, and can pull its centre too, which comes out at −3.43 eV, so neither is given as a value.", "Within 1.5 eV of the Fermi level the density of states, per eV and atom and averaged over about 0.1 eV, is highest (0.77) at +1.35 eV. Within 1.5 eV of the Fermi level it is lowest (0.022) at −1.05 eV."]}, "run_times": {"this_property": ["Our DFT code, r²SCAN single point with density of states (12 atoms, 180 k-points, 1,440-point k-mesh for the density of states): 48 s on 16 vCPUs (AMD EPYC)."]}}